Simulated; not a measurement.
{"formula": "HgGa4Sb4Te", "space_group": "R3m", "property": "lattice thermal conductivity", "of": {"temperature_K": 600}, "method": {"name": "the phonons' Boltzmann equation with three-phonon, four-phonon and isotope scattering, and wave-like tunnelling between branches, on forces from r²SCAN+rVV10", "program": "The DFT code, phono3py 4.13 and FourPhonon 1.3, with our own scripts for the force constants", "known_error": "In our test of r²SCAN near 300 K on 7 crystals with such strongly damped phonons, it was typically a factor of 1.4 from the measured value, and mostly too low."}, "notes": ["The crystal is taken as perfectly ordered, and any mixing of its elements on one kind of site, as in a solid solution, would usually lower the conductivity, and greatly if their masses differ widely.", "The conductivity is a mean over directions, for the perfect lattice as it is at 0 K, whether or not that survives to this temperature.", "The force constants were fitted to the forces in 142 randomly displaced supercells, without the long-range forces of Born charges, for which the crystal's gap in r²SCAN+rVV10 is too narrow.", "The strongest bonds set the cubic forces' share, which says little of a loosely held atom.", "The carriers' medians are weighted by the heat that each mode carries, and that of the free path needn't be the product of the other two. These medians follow whichever modes still carry the heat, so more scattering can raise them.", "The carriers' speed along a direction is only its part that way, and the figures that name no direction are of the mean.", "Branches are counted from the lowest at each wavevector.", "The phonons' mesh has 867 wavevectors, and a listed mode's share of the heat is that of all its equivalent wavevectors together. The modes nearest Γ also stand for the longer waves that the mesh misses, so their shares, and those of the lowest frequencies, depend on the mesh. The four-phonon rates are sampled at random, so the lifetime and share of a mode that is scattered mostly that way can be far off.", "Tunnelling between branches is in the conductivity, and is left out of the shares of the heat and of the medians.", "The grains' walls are taken to scatter every phonon. The values by axis within one grain have the bulk crystal's tunnelling.", "Wavevectors q are in the reciprocal axes of the conventional cell.", "The values leave out spin–orbit coupling.", "The remaining notes are on the crystal's structure and ground state.", "Without spin–orbit coupling, a narrow gap in r²SCAN+rVV10 of a compound of Sb, Te, Hg or Tl can be too wide as well as too narrow.", "With spin–orbit coupling a gap in r²SCAN+rVV10 is usually too narrow, so it needn't be nearer the real one than the gap without."], "caution": "Some of these results are doubtful; see the notes after them.", "structure": {"cell": {"a": 4.352, "c": 54.059}, "sites": [["Hg", "3a", 0, 0, 0], ["Ga", "3a", 0, 0, 0.196], ["Ga", "3a", 0, 0, 0.3993], ["Ga", "3a", 0, 0, 0.594], ["Ga", "3a", 0, 0, 0.7976], ["Sb", "3a", 0, 0, 0.0502], ["Sb", "3a", 0, 0, 0.245], ["Sb", "3a", 0, 0, 0.4483], ["Sb", "3a", 0, 0, 0.8466], ["Te", "3a", 0, 0, 0.6425]], "relaxed_in": "r²SCAN+rVV10", "starting_structure": "a calculated one, made by putting other elements into a structure from the Materials Project or the Crystallography Open Database and relaxing it with the learned potential PET-OMat"}, "values": {"conductivity_W_per_m_K": 1.4, "conductivity_by_axis_W_per_m_K": {"a": 1.8, "b": 1.8, "c": 0.5}, "isotopically_pure_conductivity_W_per_m_K": 1.4, "conductivity_in_100_nm_grains_W_per_m_K": 1.2, "conductivity_by_axis_within_one_100_nm_grain_W_per_m_K": {"a": 1.6, "b": 1.6, "c": 0.46}, "frequency_below_which_heat_is_carried_in_100_nm_grains_cm-1": {"50%": 58, "90%": 94}, "percent_of_heat_by_the_lowest_three_branches_in_100_nm_grains": 7, "lattice_thermal_diffusivity_mm2_per_s": 0.98, "isochoric_heat_capacity_MJ_per_m3_K": 1.39, "heat_carriers": {"median_free_path_nm": 9.6, "median_speed_km_per_s": 1.7, "median_lifetime_ps": 5.7, "percent_of_heat_capacity_that_carries_half_the_heat": 4.3}, "heat_carriers_along_the_best_direction": {"median_speed_km_per_s": 1.3, "median_lifetime_ps": 5.8, "percent_of_heat_capacity_that_carries_half_the_heat": 2.9}, "heat_carriers_along_the_worst_direction": {"median_speed_km_per_s": 1.1, "median_lifetime_ps": 5.2, "percent_of_heat_capacity_that_carries_half_the_heat": 0.5}, "frequency_below_which_heat_is_carried_cm-1": {"50%": 58, "90%": 91}, "percent_of_heat_by_frequency_cm-1": {"0 to 20": 5, "20 to 40": 11, "40 to 60": 44, "60 to 80": 26, "80 to 100": 6, "100 to 120": 3, "120 to 140": 1, "over 140": 4}, "percent_of_heat_by_branch": {"1": 3, "2": 3, "3": 2, "4": 9, "5": 11, "6": 9, "7 to 30": 63}, "modes_that_carry_the_most_heat": [{"branch": 6, "at": "q = (1/17, 1/17, 0)", "equivalent_wavevectors": 6, "frequency_cm-1": 39, "speed_km_per_s": 3.4, "lifetime_ps": 12, "percent_of_heat": 1.5}, {"branch": 1, "at": "q = (1/17, 0, 0)", "equivalent_wavevectors": 6, "frequency_cm-1": 10, "speed_km_per_s": 2.0, "lifetime_ps": 26, "percent_of_heat": 1.3}, {"branch": 8, "at": "q = (1/17, 1/17, 1)", "equivalent_wavevectors": 12, "frequency_cm-1": 44, "speed_km_per_s": 3.1, "lifetime_ps": 5.8, "percent_of_heat": 1.2}, {"branch": 9, "at": "q = (0, 2/17, 1)", "equivalent_wavevectors": 6, "frequency_cm-1": 51, "speed_km_per_s": 3.8, "lifetime_ps": 8.1, "percent_of_heat": 1.2}, {"branch": 2, "at": "q = (1/17, 0, 0)", "equivalent_wavevectors": 6, "frequency_cm-1": 10, "speed_km_per_s": 1.8, "lifetime_ps": 27, "percent_of_heat": 1.1}, {"branch": 10, "at": "q = (1/17, 2/17, 1)", "equivalent_wavevectors": 12, "frequency_cm-1": 62, "speed_km_per_s": 3.4, "lifetime_ps": 5.2, "percent_of_heat": 1.1}, {"branch": 9, "at": "q = (2/17, 1/17, 0)", "equivalent_wavevectors": 12, "frequency_cm-1": 55, "speed_km_per_s": 2.6, "lifetime_ps": 8.4, "percent_of_heat": 1.1}, {"branch": 11, "at": "q = (1/17, 1/17, 1)", "equivalent_wavevectors": 12, "frequency_cm-1": 55, "speed_km_per_s": 2.1, "lifetime_ps": 12, "percent_of_heat": 1.0}], "heat_capacity_weighted_anharmonic_linewidth_percent_of_frequency": 7.1, "that_linewidth_without_four_phonon_scattering_percent": 4.2, "cubic_forces_at_classical_thermal_displacements_percent_of_harmonic": 26, "four_phonon_percent_of_heat_carrying_phonons_scattering": 37, "tunnelling_percent_of_conductivity": 11}, "ground_state": {"method": "r²SCAN+rVV10", "program": "dft", "energy_above_hull_meV_per_atom": 15, "magnetic_order": "none"}, "notes_on_the_results": {"notes": ["The conductivity would be 72% higher without four-phonon scattering, and 1% lower in the relaxation-time approximation.", "Our own correction for the longest sound waves, which phono3py's mesh samples poorly, gives 2% of the conductivity.", "Tunnelling isn't calculated again for the mean values without four-phonon scattering, with one isotope of each element and in grains, but is held at 0.15 W/(m K).", "By the fitted force constants, the lowest optical mode at Γ is 19 cm⁻¹, moving the atoms mostly perpendicular to c, with 52% of its kinetic energy on Hg, 19% on Sb, 18% on Te and 11% on Ga; and the lowest mode of the waves that double the cell, at q = (1/2, 0, 1/2), is 8 cm⁻¹, moving the atoms mostly perpendicular to c, with 76% of its kinetic energy on Hg and 24% on Te. Under 40 cm⁻¹ the fit can be off by tens of cm⁻¹, and can hide a weak instability.", "At 600 K its phonons are strongly damped. Heat then also shifts their frequencies, which is left out, and can change the value by a third or more.", "In its harmonic spectrum, by frozen waves, a mode at Γ or on the zone's boundary is too soft, beside the calculation's noise, to be sure of its frequency or that it's real."]}, "run_times": {"this_property": ["Drawing of randomly displaced supercells: 1 s on 4 vCPUs (AMD EPYC).", "r²SCAN+rVV10 single point, 146 runs: from 23 s (30 atoms, 36 k-points) to 87 s (50 atoms, 32 k-points) on 16 vCPUs (AMD EPYC), summing to 1.9 h.", "phono3py and FourPhonon, phonon Boltzmann transport with three-phonon scattering and randomly sampled four-phonon processes, after a fit of force constants to given forces (10 atoms, 867 three-phonon q-points): 3.0 min on 16 vCPUs (Intel Xeon).", "Together these used 30 vCPU-hours."]}}